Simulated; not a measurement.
{"formula": "Fe2Pt3", "space_group": "Fdd2", "property": "orbital make-up of the electronic states", "method": {"name": "r²SCAN, with Löwdin's projections of the states", "program": "our DFT code", "known_error": "In our tests on 61 crystals, our DFT code and VASP agreed within 0.05 eV on a centre and 1 point on a share nine times in ten, but another choice of orbitals often changes a share by 10 to 60% of itself, and typically moves a centre by 0.1 eV, or by 0.3 for an early metal's d and 0.7 for a metal's p."}, "notes": ["Our DFT code projects the states on free atoms' orbitals, made orthogonal by Löwdin's method, and our own script averages over energy, so counts and shares are approximate.", "A shell's centre is the mean energy of the middle 80% of its filled states, over all its element's atoms, and its marks are the means around their 10% and 90% points. Its count includes its share of the bonds, so a formally empty shell has one too.", "Energies are from the Fermi level, and states are counted down to −12 eV. A shell may have gaps between its marks, so its centre is a mean and needn't be a level. Weight in a distant band can pull a mark far out, and the centre too.", "Densities of states are of both spins, and are converged to about 5%, except beside narrow peaks and in dips. Those at the Fermi level are averaged over about 0.1 eV, so beside a steep edge they take in its tail.", "The rest of the states lies in shells that aren't named, such as most elements' outer s, or in no orbital, as between the atoms. Most metals' empty p shells aren't projected on, so their neighbours' counts and shares take in part of that weight.", "These states are calculated without spin–orbit coupling, which would split Pt 5d.", "The remaining notes are on the crystal's structure and ground state.", "r²SCAN puts the magnetic metals Cr, Fe and Co too low in energy beside many of their compounds, so one that has been made can seem unstable, most of all where that element is among its competing phases.", "r²SCAN can give a metal moments that are too large, or that the real one lacks, and can choose the wrong order."], "structure": {"cell": {"a": 9.347, "b": 13.047, "c": 4.744}, "sites": [["Fe", "16b", 0.0283, 0.2012, 0], ["Pt", "8a", 0, 0, 0.0366], ["Pt", "16b", 0.0456, 0.1046, 0.5271]], "relaxed_in": "r²SCAN", "starting_structure": "a calculated one from the Alexandria database"}, "values": {"filled_shells": {"Fe 3d": {"electrons_per_atom": 6.5, "centre_eV": -3.7, "lower_mark_eV": -5.8, "upper_mark_eV": -1.0}, "Pt 5d": {"electrons_per_atom": 9.0, "centre_eV": -3.71, "lower_mark_eV": -6.1, "upper_mark_eV": -1.3}}, "states_at_the_fermi_level_per_eV_per_atom": 0.65, "mean_states_per_eV_per_atom_in_ranges_from_the_fermi_level": {"−1.5 to 0 eV": 0.8, "−0.3 to 0 eV": 0.61, "0 to 0.3 eV": 0.69, "0 to 1.5 eV": 0.99}, "shares_at_the_fermi_level_percent": {"Fe 3d": 52, "Pt 5d": 30, "the rest": 18}, "states_at_the_fermi_level_per_eV_per_atom_of_its_element": {"Fe 3d": 0.84, "Pt 5d": 0.32}}, "ground_state": {"method": "r²SCAN", "program": "our DFT code", "energy_above_hull_meV_per_atom": 86, "magnetic_order": "ferromagnetic"}, "notes_on_the_results": {"notes": ["Within 1.5 eV of the Fermi level the density of states, per eV and atom and averaged over about 0.1 eV, is highest (1.48) at +1.40 eV. Within 1.5 eV of the Fermi level it is lowest (0.47) at −0.50 eV."]}, "run_times": {"this_property": ["Our DFT code, r²SCAN single point with density of states (10 atoms, 9×9×9 k-mesh, 16×16×16 k-mesh for the density of states, spin-polarised): 3.2 min on 16 vCPUs (AMD EPYC)."]}}